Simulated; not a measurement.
{"step": "TiCl3* → TiCl2* + Cl*", "face": "Ti₅Si₃(0001)", "about": "Part of a network of reactions for the thermal atomic layer deposition of Ti5Si3 on itself. The slab was cut from the crystal at rev-vdW-DF2's lattice (a = 7.444, c = 5.105 Å), and is 7.7 Å thick, with its lowest 53% of atoms held and Si and Ti outermost. In rev-vdW-DF2 it had the lowest surface energy of 13 endings of 3 low-index faces that aren't polar, each in its smallest cell, at chemical potentials midway between those of the film's equilibria with its two neighbouring solids. It's a magnet in rev-vdW-DF2, with up to 0.3 μB on an atom, and the learned potentials that proposed its structures take no spin. In rev-vdW-DF2's tests of this slab with Cl, CO and an adatom, a finer k-mesh than the energies' moved an energy of adsorption by up to 0.005 eV (0.2%), and more held layers by 0.08 eV (3.8%), where the percentages are of those energies' mean size. The moments lie in the slab's held underside, and the calculated crystal has none. They vary by a few μB a cell with the method and the k-mesh, at little cost in energy. r²SCAN+rVV10 would make the clean slab a stronger magnet, and 10 meV an atom lower than without spin, but that state isn't used.", "method": "Plane-wave PAW DFT in our DFT code. rev-vdW-DF2 made the structures and vibrations, from starts that learned potentials proposed, and r²SCAN+rVV10, optB88-vdW and RPBE are single points on those structures. optB88-vdW is close kin to rev-vdW-DF2, so their agreement shows little, and RPBE has no dispersion, so it binds large fragments too weakly. A star marks what is adsorbed. Each fragment is alone in its cell on a clean face, where a film that grows is crowded and rough. Energies are electronic, with no zero-point energy unless they say so. The slab is Ti54Si36, with its lowest 48 atoms held, in a cell of 1.44 nm² by 22.5 Å, with a dipole correction. Its k-mesh is 2×2 shifted for structures and 3×3 shifted for energies, which are extrapolated from a Gaussian smearing of 0.2 eV. Each energy had a search for lower electronic states. rev-vdW-DF2's also tested for a magnet, and the other methods have spin only where it found one. Wavenumbers are with the slab held still, so by the reduced mass the stretch of a bond to one of its atoms is too low, by up to about half where that atom is much the lighter. Reactants and products are each at their lowest found, and apart, from runs that aren't among those timed here. Atoms count as bonded within 1.22 times the sum of their covalent radii plus 0.1 Å, and hollows of different stacking aren't told apart.", "search": "The learned potential PET-MAD began 18 scans and 40 guesses with the bonds half made, and refined the lowest, which it also tried at 24 other places. Another learned potential climbed from 32 copies of the lowest tops. DFT tried 1 of the lowest paths, and a lower one may exist. Moves between sites and conformers are taken to be faster than the step. One calculator jumped between all these structures, which is the likely cause of any warning on its trajectory's energy.", "known_errors": ["Against 15 barriers of small molecules on Ru, Rh, Ir and NiAl, derived from measurements (three are those of functionals that match molecular beams, one of them RPBE), the mean absolute error was 0.41 eV (46% of the mean size) in rev-vdW-DF2, 0.50 (55%) in r²SCAN+rVV10, 0.35 (39%) in optB88-vdW and 0.16 (18%) in RPBE. On average rev-vdW-DF2 put the 7 from the gas 0.56 eV (77%) too low, the 5 splittings on the surface 0.29 eV (31%) too low and the 3 recombinations 0.28 eV (22%) too high. In rev-vdW-DF2, 29 differences between them of over 0.2 eV (0.87 on average) were 58% off, and 86% had the right sign. So rev-vdW-DF2 missed our pass mark (0.2 eV and 25%, with differences under 50% off and 85% right in sign). RPBE met it. Trends between faces are barely tested. No measured case had a halogen, a precursor or a large ligand, or was on Mo or a silicide.", "In all 26 whole reactions that were checked against tabulated enthalpies (of metal halides, carbonyls and RuO₄), all four methods put the way from the gaseous precursor to the film too far uphill, by a mean 1.6 to 1.9 eV a molecule (47% to 57% of the mean size). Their spread doesn't show this error, and how it's shared among the steps is unknown.", "A random 162 steps were searched again on PET-MAD alone, about three times as hard and from another seed. In rev-vdW-DF2 its top was over 0.1 eV lower (about 14% of a typical barrier) in 24, and that much higher in 11. Only 10 of the lower ones were converged saddles that lead to the products, and those were at most 0.5 eV lower.", "As a test of the program alone, VASP made r²SCAN+rVV10 single points on the same structures for 1099 steps of smaller fragments without spin. Its barriers differed from our DFT code's by a mean 0.004 eV (0.6% of their mean size), and by at most 0.03."], "outcome": "The top is a saddle that was converged on DFT's forces, with a negative curvature along its mode. DFT relaxations from its two sides gave the structures before and after it. Those could stop at 0.05 eV/Å, so either may be a shelf and no true minimum.", "top_above_the_reactants_eV": {"rev-vdW-DF2": 0.37, "r²SCAN+rVV10": 0.42, "optB88-vdW": 0.37, "RPBE": 0.43, "range": "0.06 eV, 15% of their mean size (0.05 eV without RPBE)"}, "reaction_energy_eV": {"rev-vdW-DF2": -0.57, "r²SCAN+rVV10": -0.56, "optB88-vdW": -0.53, "RPBE": -0.45, "range": "0.12 eV, 23% of their mean size (0.04 eV without RPBE)", "signs": "agree"}, "rates": {"about": "By transition-state theory, at kT/h over the highest in free energy of the top and the two sides, with no tunnelling, diffusion or count of equivalent paths. Where two fragments meet, a constant is per site, and is to be multiplied by both coverages. The adsorbate's atoms vibrate harmonically on a rigid slab, with imaginary modes and those under 50 cm⁻¹ raised to that, which understates the entropy of what is loosely bound.", "°C": [200, 300, 400], "forward": {"rev-vdW-DF2_zero_point_change_to_the_top_eV": -0.01, "rev-vdW-DF2_prefactor_over_the_top_at_300_°C_per_s": "3.4e+12", "log10_rate_constant_per_s": {"rev-vdW-DF2": [8.7, 9.4, 9.8], "r²SCAN+rVV10": [8.2, 8.9, 9.5], "optB88-vdW": [8.7, 9.4, 9.9], "RPBE": [8.0, 8.8, 9.4], "range": [0.7, 0.6, 0.5], "range_without_RPBE": [0.5, 0.5, 0.4]}}, "backward": {"rev-vdW-DF2_zero_point_change_to_the_top_eV": -0.02, "rev-vdW-DF2_prefactor_over_the_top_at_300_°C_per_s": "8.6e+12", "log10_rate_constant_per_s": {"rev-vdW-DF2": [3.1, 4.8, 6.0], "r²SCAN+rVV10": [2.7, 4.5, 5.8], "optB88-vdW": [3.5, 5.2, 6.4], "RPBE": [3.7, 5.4, 6.5], "range": [1.0, 0.9, 0.7], "range_without_RPBE": [0.8, 0.7, 0.6]}}}, "in_rev-vdW-DF2": {"apart": {"TiCl3*": "Ti to 3 Si and 4 Ti; Cl to 1 Ti (×3)", "TiCl2*": "Ti to 3 Si and 4 Ti; Cl to 1 Ti (×2)", "Cl*": "Cl to 3 Ti"}, "along_the_path": {"before": {"eV_against_the_top_on_the_structures_mesh": -0.37, "parting_Ti1–Cl4_Å": 2.43, "bonded": "Ti to 3 Si and 4 Ti; Cl to 1 Ti (×3)"}, "top": {"eV_against_the_top_on_the_structures_mesh": 0.0, "parting_Ti1–Cl4_Å": 2.91, "bonded": "Ti to 3 Si and 4 Ti; Cl to 1 Ti (×3)"}, "after": {"eV_against_the_top_on_the_structures_mesh": -0.91, "parting_Ti1–Cl4_Å": 4.47, "bonded": "Ti to 3 Si and 4 Ti; Cl to 1 Ti (×2); Cl to 3 Ti"}}, "at_the_top": {"bonds_to_the_slab_Å": {"Ti1–Ti(s)": [2.59, 3.04, 3.12, 3.19], "Ti1–Si(s)": [2.73, 2.75, 2.78], "Cl2–Ti(s)": [2.42], "Cl3–Ti(s)": [2.47], "Cl4–Ti(s)": [2.42]}, "own_bonds_Å": {"Ti1–Cl2": 2.45, "Ti1–Cl3": 2.42, "Ti1–Cl4": 2.91}, "bader_charge_e": -0.73, "bader_charges_e": {"Ti1": 1.29, "Cl2": -0.66, "Cl3": -0.66, "Cl4": -0.69}, "work_function_eV": {"clean": 4.54, "with_it": 4.72}, "d_band_centre_of_the_bonded_atoms_when_clean_eV": 1.02, "moment_of_the_cell_μB": {"clean": 2.07, "with_it": 2.26}, "largest_move_of_a_slab_atom_Å": 0.4, "wavenumbers_cm-1": "97i 78 82 88 100 112 169 179 186 231 281 289", "structure_Å": "Ti1 0.00 0.00 1.32; Cl2 -2.00 0.90 2.41; Cl3 0.24 -2.15 2.41; Cl4 1.29 2.52 1.97; Ti(s) 0.08 -0.11 -1.26; Ti(s) 2.18 1.78 -0.16; Ti(s) 0.53 -2.80 0.04; Ti(s) -2.63 0.88 0.08; Si(s) 2.21 -0.85 -0.02; Si(s) -1.78 -1.50 -0.14; Si(s) -0.43 2.15 -0.38"}}, "doubts": ["Some of these results are doubtful; see the notes after them."], "notes_on_the_results": {"doubts": ["TiCl3* has no spin in r²SCAN+rVV10, which would make the slab a stronger magnet. Its energy includes rev-vdW-DF2's change with spin less the clean slab's, of -0.03 eV.", "TiCl3* had the program's warning on its electronic state: changed order, unconfirmed state.", "TiCl2* has no spin in r²SCAN+rVV10, which would make the slab a stronger magnet. Its energy includes rev-vdW-DF2's change with spin less the clean slab's, of -0.05 eV.", "TiCl2* had the program's warning on its electronic state: unconfirmed state.", "Cl* has no spin in r²SCAN+rVV10, which would make the slab a stronger magnet. Its energy includes rev-vdW-DF2's change with spin less the clean slab's, of -0.03 eV.", "Cl* had the program's warning on its electronic state: unconfirmed state.", "The top has no spin in r²SCAN+rVV10, which would make the slab a stronger magnet. Its energy includes rev-vdW-DF2's change with spin less the clean slab's, of -0.03 eV.", "The top had the program's warning on its electronic state: unconfirmed state."]}, "run_times": ["a search for a fragment's poses with the learned potential PET-MAD (94 atoms): 758 s on 16 vCPUs (Intel Xeon).", "a search for a step's saddles with the learned potential PET-MAD (94 atoms): 810 s on 16 vCPUs (AMD EPYC).", "rev-vdW-DF2 search for a saddle and its ends in our DFT code, with the learned potential PET-MAD choosing the steps (94 atoms): 1,287 s on 16 vCPUs (AMD EPYC).", "rev-vdW-DF2 relaxation of a slab in our DFT code (90 atoms): 360 s on 16 vCPUs (AMD EPYC).", "rev-vdW-DF2 single point on a slab in our DFT code, with a search for lower electronic states, 5 runs (90 to 94 atoms): 69 to 2,920 s each on 16 vCPUs (AMD EPYC, Intel Xeon).", "r²SCAN+rVV10 single point on a slab in our DFT code, with a search for lower electronic states, 2 runs (90 to 94 atoms): 159 to 187 s each on 16 vCPUs (AMD EPYC, Intel Xeon).", "optB88-vdW single point on a slab in our DFT code, with a search for lower electronic states, 2 runs (90 to 94 atoms): 952 to 1,603 s each on 16 vCPUs (AMD EPYC, Intel Xeon).", "RPBE single point on a slab in our DFT code, with a search for lower electronic states, 2 runs (90 to 94 atoms): 799 to 826 s each on 16 vCPUs (AMD EPYC, Intel Xeon).", "searches for saddles and their ends with a learned potential, and not DFT (94 atoms): 24 s on one shared H100.", "rev-vdW-DF2 force constants of an adsorbate by finite differences in our DFT code (94 atoms): 1,246 s on 16 vCPUs (Intel Xeon)."]}